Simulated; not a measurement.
{"formula": "BaYPuO6", "space_group": "P-31c", "property": "band gap", "method": {"name": "HSE06, without phonons or spin–orbit coupling", "program": "dft", "known_error": "We have no test on such magnets, and in our tests on four magnetic dioxides of actinides HSE06 missed the measured gap by 0.3 eV on average."}, "notes": ["The least direct gap is taken within one spin.", "Spin–orbit coupling, which is left out, splits a partly filled f shell, and may change this gap markedly.", "The remaining notes are on the crystal's structure and ground state.", "A partly filled 5f shell has several states in r²SCAN, and a calculation can end in one that is up to 0.1 eV per atom above the lowest, with another gap and another ranking of the magnetic orders.", "r²SCAN puts the filled 5f levels of plutonium too high and the empty ones too low, so the real gap may be much wider than r²SCAN's, as it was by 1.5 to 2 eV in our tests of three dioxides.", "r²SCAN can choose the wrong magnetic order, or give one to a crystal that really has none."], "caution": "The crystal's structure or ground state is in some doubt; see the notes after the results.", "values": {"band_gap_eV": 3.23, "gap_type": "indirect", "valence_top_at": "Γ", "conduction_bottom_at": "M", "least_direct_gap_eV": 3.27, "least_direct_gap_at": "Γ", "band_gap_with_spin_orbit_eV": null}, "structure": {"cell": {"a": 5.799, "c": 10.884}, "sites": [["Ba", "2b", 0, 0, 0], ["Y", "2c", "1/3", "2/3", 0.25], ["Pu", "2d", "2/3", "1/3", 0.25], ["O", "12i", 0.0331, 0.3909, 0.6493]], "relaxed_in": "r²SCAN", "starting_structure": "a calculated one from the Alexandria database"}, "ground_state": {"method": "r²SCAN", "program": "dft", "energy_above_hull_meV_per_atom": 62, "band_gap_eV": 2.06, "band_gap_with_spin_orbit_eV": 1.63, "magnetic_order": "ferromagnetic", "kind_of_order_is_decided_in_this_method": false}, "notes_on_the_results": {"notes": ["Both edges belong to the majority spin.", "HSE06 with spin–orbit coupling isn't set up here for magnets. The change that the coupling makes in r²SCAN would leave a gap of 2.80 eV, but what it does to this partly filled shell there needn't hold in HSE06.", "The remaining notes are on the crystal's structure and ground state.", "The ground state's moments on plutonium are the spins alone, without the orbital moments that spin–orbit coupling brings. The real moments on plutonium, and their order, may be quite different, or they may vanish.", "The magnetic order is undecided, since the lowest states are too close to rank with confidence.", "The gap depends on the order: in r²SCAN and on the same k-points, another state, with opposed spins and no net moment, has a gap that is 0.08 eV wider."]}, "run_times": {"this_property": ["HSE06 single point, 2 runs (18 atoms, 32 k-points, spin-polarised): 78 s to 2.2 min each on 16 vCPUs (AMD EPYC).", "PBEsol+U single point, 2 runs (18 atoms, 12 k-points, spin-polarised): 12 to 16 s each on 4 vCPUs (Intel Xeon).", "PBEsol+U search for the lowest filling of the orbitals (18 atoms, 12 k-points, spin-polarised, light settings): 2.0 min on 4 vCPUs (Intel Xeon).", "Together these used 65 vCPU-minutes."]}}